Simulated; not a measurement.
{"formula": "CaZn2Ga2", "space_group": "I4/mmm", "property": "plasma frequency and Fermi velocity", "method": {"name": "r²SCAN", "program": "The DFT code and BoltzTraP2 26.3.1", "known_error": "In our tests on 28 metals, its plasma frequencies missed the measured ones by 13% in the median and were mostly too high, most of all in the magnets Fe and FeSn, at 1.7 and 2.6 times the measured."}, "notes": ["BoltzTraP2 interpolated the bands from 187 irreducible k-points. The sums over the Fermi surface are at 300 K, without spin–orbit coupling. The plasma frequency is Drude's, unscreened. All electrons are taken to have one mean free path λ, which isn't calculated. Correlations that make electrons heavier are left out."], "values": {"plasma_frequency_eV": 6.84, "rms_fermi_velocity_1e5_m_per_s": 10.2, "resistivity_times_mean_free_path_1e-16_ohm_m2": 11.0, "lowest_plasma_frequency_eV": 6.15, "highest_plasma_frequency_eV": 7.16, "resistivity_times_mean_free_path_along_best_axis_1e-16_ohm_m2": 10.1, "resistivity_times_mean_free_path_along_worst_axis_1e-16_ohm_m2": 13.3}, "structure": {"cell": {"a": 4.136, "c": 10.987}, "sites": [["Ca", "2a", 0, 0, 0], ["Zn", "4e", 0, 0, 0.3892], ["Ga", "4d", 0, 0.5, 0.25]], "relaxed_in": "r²SCAN", "starting_structure": "a calculated one from the Open Quantum Materials Database"}, "ground_state": {"method": "r²SCAN", "program": "dft", "energy_above_hull_meV_per_atom": 38, "magnetic_order": "none"}, "notes_on_the_results": {"notes": ["The plasma frequency is 7.16 eV in the ab plane and 6.15 along c, with a root mean square of 6.84. On their own k-mesh, these sums have 0.33 states per eV and atom at the Fermi level.", "The resistivity times λ is 10.1 × 10⁻¹⁶ Ω m² in the ab plane and 13.3 along c, with a harmonic mean of 11.0.", "The remaining notes are on the crystal's structure and ground state.", "The crystal lies 38 meV per atom above another structure of this formula, one from Alexandria in space group I4/mmm too but with its atoms arranged differently."]}, "run_times": {"this_property": ["r²SCAN single point with band energies, 3 runs (5 atoms, 512 k-points): from 11 s (bands at 89 k-points) to 15 s (bands at 320 k-points) on 4 vCPUs (AMD EPYC), summing to 40 s.", "BoltzTraP2, band interpolation and Boltzmann transport, 2 runs (5 atoms, 3 bands): 7 s (89 irreducible k-points) and 8 s (187 irreducible k-points) on 4 vCPUs (AMD EPYC).", "Together these used 3.7 vCPU-minutes."]}}